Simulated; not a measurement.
{"series": "XPS lines: H at one Si vacancy (at Si146, a vacancy of Si) in a stack of SiO₂ on the polar faces of 4H-SiC, by the number of passivating atoms", "what_changes": "the number of passivating atoms. The atom with the hole differs too, as each member says", "about": "These values are gathered from the members' own records, and the series may have further members that aren't given here. A pair of members is compared in the methods that have both. The methods disagree on it if two put it in opposite orders, each by more than any stated margin, and it's otherwise too close to tell if one is within that margin. Signs are counted likewise. A percentage is null where the mean size is within the margin. Agreement between methods doesn't show that they're right.", "quantities": [{"quantity": "the change that the defect makes in an atom's C 1s binding energy, in eV, with the defect in charge 0", "methods_and_checks": ["XPS binding energies by ΔSCF in VASP 6.6.1, with plane waves to 420 eV and PAW potentials, in the screened hybrid HSE06, the meta-GGA r²SCAN and the GGA PBEsol, each self-consistent. A binding energy is the total energy with one core electron taken from one atom, less the ground state's, with the atoms held. The valence electrons relax about the hole. The hole is spherical and has no spin, and the other core electrons are frozen, so there are no multiplets, spin–orbit splittings, satellites or widths. The structures were relaxed beforehand in our DFT code's HSE06. The runs have the one k-point (¼, ¼, ¼). The electron leaves the cell, and the hole's periodic images are removed by this study's own solution of Komsa and Pasquarello's model, with the layers' calculated optical permittivities. That leaves a lone hole at its nearest interface, with the thick layer on each side going on for ever, and with any layer of under 8.5 Å between them as it is. No layer has free carriers. The defect has the lowest form that a search found near its site, from starts that were built by rule or proposed by learned potentials. It's named as it was built, and its bonds show what it became. Only a few of the added and near atoms have a hole. Most near ones were picked for a bond to an added atom or for the largest change of their potential in our DFT code, so they aren't typical. Each charge has the spin that a search for lower electronic states found in our DFT code, and keeps it with the hole. Of the charges that stayed at the defect, those given are up to three that HSE06 has lowest as the Fermi level crosses the gap of 4H-SiC, with the one at its top, and the neutral one of a bare O vacancy. None under −4 was tried, and those over +4 only for some impurities and added protons. The defect's own images are removed by that model too, with static permittivities, and its cell is lined up with the clean stack at the far atoms. Each binding energy is calculated as a difference from the same line in a gas, and put on an absolute scale by the measured C 1s at 290.91 eV in CH₄ (as given in Huang, J. Chem. Theory Comput., 20, 7990, 2024). A shift uses no measured value. The valence edge of 4H-SiC is its bulk's, at the layer's middle in the clean stack, in each functional's own bands, and a crystal's includes spin–orbit coupling. Its distance from this cell's last filled level is our DFT code's, with r²SCAN's for PBEsol. A measurement from the Fermi level is higher by that level's height over the edge. Against measurements, this study's HSE06 values (r²SCAN's at metals) were off on average by 0.32 eV (28.4%) in 55 shifts of atoms at interfaces or defects (with the right sign in 50 of the 51 of 0.3 eV or more), 0.33 eV (12.1%) in 16 shifts between layers (with the right sign in 16 of the 16 of 0.3 eV or more) and 0.42 eV (42% of a typical shift of 1 eV) in 38 lines counted from another element's or from a metal's Fermi level. Our marks are 25% with nine right signs in ten for each of the first two groups, and 0.5 eV for the third. By those, the first misses. Without GeO₂'s values, whose miss led us to change Ge's PAW file, the first group was 0.29 eV (26.6%) off, and the first misses. 49 more measured values have no calculated one. A measured peak's assignment to a bonding is itself often inferred, and some were measured on another shell, as Ga's and Ge's 3d. As a test of the frozen core, HSE06's shifts between gas molecules were set against all-electron ΔSCF in PySCF: C 1s was, on average over 6 shifts, 0.09 eV (2%) off, mostly too large. Each value is one atom's, in one small model, and atoms of one bonding differ by a few tenths of an eV in a glass. The core is frozen but for the hole."], "members": [{"member": "a vacancy of Si, with 2 H (built at Si146), 3.0 Å into the 4H-SiC from interface 1: C130, bonded to the added H, with bonds to three Si and one H", "HSE06": 0.01, "r²SCAN": 0.05, "PBEsol": -0.06}, {"member": "a vacancy of Si, with 2 H (built at Si146), 3.0 Å into the 4H-SiC from interface 1: C161, bonded to the added H, with bonds to three Si and one H", "HSE06": 0.07, "r²SCAN": 0.1, "PBEsol": -0.03}, {"member": "a vacancy of Si, with 3 H (built at Si146), 3.1 Å into the 4H-SiC from interface 1: C130, bonded to the added H, with bonds to three Si and one H", "HSE06": 0.01, "r²SCAN": 0.05, "PBEsol": -0.02}, {"member": "a vacancy of Si, with 3 H (built at Si146), 3.1 Å into the 4H-SiC from interface 1: C161, bonded to the added H, with bonds to three Si and one H", "HSE06": 0.12, "r²SCAN": 0.15, "PBEsol": 0.06}, {"member": "a vacancy of Si, with 4 H (built at Si146), 3.2 Å into the 4H-SiC from interface 1: C128, bonded to the added H, with bonds to three Si and one H", "HSE06": 0.02, "r²SCAN": 0.05, "PBEsol": 0.0}, {"member": "a vacancy of Si, with 4 H (built at Si146), 3.2 Å into the 4H-SiC from interface 1: C130, bonded to the added H, with bonds to three Si and one H", "HSE06": 0.03, "r²SCAN": 0.07, "PBEsol": 0.01}, {"member": "a vacancy of Si, with 4 H (built at Si146), 3.2 Å into the 4H-SiC from interface 1: C132, bonded to the added H, with bonds to three Si and one H", "HSE06": 0.04, "r²SCAN": 0.08, "PBEsol": 0.03}], "agreement": {"margin": 0.1, "all methods": {"on_each_member's_sign": {"agree": 0, "disagree": 0, "too_close_to_tell": 7}, "on_each_pair's_order": {"agree": 0, "disagree": 0, "too_close_to_tell": 21}}, "r²SCAN against HSE06": {"on_each_member's_sign": {"agree": 1, "disagree": 0, "too_close_to_tell": 6}, "on_each_pair's_order": {"agree": 0, "disagree": 0, "too_close_to_tell": 21}, "mean_difference": 0.0357, "mean_absolute_difference_as_percent_of_the_mean_size": null, "mean_absolute_difference_in_changes_between_members_as_percent_of_their_mean_size": null}, "PBEsol against HSE06": {"on_each_member's_sign": {"agree": 0, "disagree": 0, "too_close_to_tell": 7}, "on_each_pair's_order": {"agree": 1, "disagree": 0, "too_close_to_tell": 20}, "mean_difference": -0.0443, "mean_absolute_difference_as_percent_of_the_mean_size": null, "mean_absolute_difference_in_changes_between_members_as_percent_of_their_mean_size": null}}}, {"quantity": "the change that the defect makes in an atom's C 1s binding energy, in eV, with the defect in charge −1", "methods_and_checks": ["XPS binding energies by ΔSCF in VASP 6.6.1, with plane waves to 420 eV and PAW potentials, in the screened hybrid HSE06, the meta-GGA r²SCAN and the GGA PBEsol, each self-consistent. A binding energy is the total energy with one core electron taken from one atom, less the ground state's, with the atoms held. The valence electrons relax about the hole. The hole is spherical and has no spin, and the other core electrons are frozen, so there are no multiplets, spin–orbit splittings, satellites or widths. The structures were relaxed beforehand in our DFT code's HSE06. The runs have the one k-point (¼, ¼, ¼). The electron leaves the cell, and the hole's periodic images are removed by this study's own solution of Komsa and Pasquarello's model, with the layers' calculated optical permittivities. That leaves a lone hole at its nearest interface, with the thick layer on each side going on for ever, and with any layer of under 8.5 Å between them as it is. No layer has free carriers. The defect has the lowest form that a search found near its site, from starts that were built by rule or proposed by learned potentials. It's named as it was built, and its bonds show what it became. Only a few of the added and near atoms have a hole. Most near ones were picked for a bond to an added atom or for the largest change of their potential in our DFT code, so they aren't typical. Each charge has the spin that a search for lower electronic states found in our DFT code, and keeps it with the hole. Of the charges that stayed at the defect, those given are up to three that HSE06 has lowest as the Fermi level crosses the gap of 4H-SiC, with the one at its top, and the neutral one of a bare O vacancy. None under −4 was tried, and those over +4 only for some impurities and added protons. The defect's own images are removed by that model too, with static permittivities, and its cell is lined up with the clean stack at the far atoms. Each binding energy is calculated as a difference from the same line in a gas, and put on an absolute scale by the measured C 1s at 290.91 eV in CH₄ (as given in Huang, J. Chem. Theory Comput., 20, 7990, 2024). A shift uses no measured value. The valence edge of 4H-SiC is its bulk's, at the layer's middle in the clean stack, in each functional's own bands, and a crystal's includes spin–orbit coupling. Its distance from this cell's last filled level is our DFT code's, with r²SCAN's for PBEsol. A measurement from the Fermi level is higher by that level's height over the edge. Against measurements, this study's HSE06 values (r²SCAN's at metals) were off on average by 0.32 eV (28.4%) in 55 shifts of atoms at interfaces or defects (with the right sign in 50 of the 51 of 0.3 eV or more), 0.33 eV (12.1%) in 16 shifts between layers (with the right sign in 16 of the 16 of 0.3 eV or more) and 0.42 eV (42% of a typical shift of 1 eV) in 38 lines counted from another element's or from a metal's Fermi level. Our marks are 25% with nine right signs in ten for each of the first two groups, and 0.5 eV for the third. By those, the first misses. Without GeO₂'s values, whose miss led us to change Ge's PAW file, the first group was 0.29 eV (26.6%) off, and the first misses. 49 more measured values have no calculated one. A measured peak's assignment to a bonding is itself often inferred, and some were measured on another shell, as Ga's and Ge's 3d. As a test of the frozen core, HSE06's shifts between gas molecules were set against all-electron ΔSCF in PySCF: C 1s was, on average over 6 shifts, 0.09 eV (2%) off, mostly too large. Each value is one atom's, in one small model, and atoms of one bonding differ by a few tenths of an eV in a glass. The core is frozen but for the hole."], "members": [{"member": "a vacancy of Si, with 2 H (built at Si146), 3.4 Å into the 4H-SiC from interface 1: C130, bonded to the added H, with bonds to three Si and one H", "HSE06": -0.52, "r²SCAN": -0.47, "PBEsol": -0.52}, {"member": "a vacancy of Si, with 2 H (built at Si146), 3.4 Å into the 4H-SiC from interface 1: C161, 2.4 Å from the defect's centre, with bonds to three Si", "HSE06": -2.21, "r²SCAN": -2.15, "PBEsol": -1.98}, {"member": "a vacancy of Si, with 3 H (built at Si146), 3.4 Å into the 4H-SiC from interface 1: C130, bonded to the added H, with bonds to three Si and one H", "HSE06": -0.5, "r²SCAN": -0.46, "PBEsol": -0.48}, {"member": "a vacancy of Si, with 3 H (built at Si146), 3.4 Å into the 4H-SiC from interface 1: C132, bonded to the added H, with bonds to three Si and one H", "HSE06": -0.5, "r²SCAN": -0.46, "PBEsol": -0.48}, {"member": "a vacancy of Si, with 3 H (built at Si146), 3.4 Å into the 4H-SiC from interface 1: C161, 2.3 Å from the defect's centre, with bonds to three Si", "HSE06": -2.17, "r²SCAN": -2.12, "PBEsol": -1.96}], "agreement": {"margin": 0.1, "all methods": {"on_each_member's_sign": {"agree": 5, "disagree": 0}, "on_each_pair's_order": {"agree": 6, "disagree": 0, "too_close_to_tell": 4}}, "r²SCAN against HSE06": {"on_each_member's_sign": {"agree": 5, "disagree": 0}, "on_each_pair's_order": {"agree": 6, "disagree": 0, "too_close_to_tell": 4}, "mean_difference": 0.048, "mean_absolute_difference_as_percent_of_the_mean_size": 4.1, "mean_absolute_difference_in_changes_between_members_as_percent_of_their_mean_size": 1.0}, "PBEsol against HSE06": {"on_each_member's_sign": {"agree": 5, "disagree": 0}, "on_each_pair's_order": {"agree": 6, "disagree": 0, "too_close_to_tell": 4}, "mean_difference": 0.096, "mean_absolute_difference_as_percent_of_the_mean_size": 8.1, "mean_absolute_difference_in_changes_between_members_as_percent_of_their_mean_size": 12.8}}}]}